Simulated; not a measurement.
{"formula": "Pd3Bi2S2", "space_group": "C2/m", "property": "Seebeck coefficient against doping and temperature", "of": {"carriers": "holes"}, "method": {"name": "Boltzmann equation at a constant relaxation time, on r²SCAN's bands with spin–orbit coupling", "program": "The DFT code and BoltzTraP2 26.3.1", "known_error": "In our tests on six undoped semimetals at 300 K, it had the wrong sign in four, and missed the measured coefficients by 9 to 177 μV/K. In later tests with the DFT code on ScAs and WSi₂, whose bands overlap by over 1 eV, it had the right signs, and missed their small coefficients by up to 7 μV/K. Our only test on a doped crystal whose bands overlap by over 0.1 eV in r²SCAN was Cu₃SbSe₄, which is really a semiconductor, and there it missed measured coefficients by up to 340 μV/K."}, "notes": ["Each mass is that of one parabolic band with as many holes and the same conductivity or Seebeck coefficient. Those are of the holes alone, and count the undoped crystal's own among them.", "The values without an axis are for grains of all orientations side by side. In so low a symmetry the axes are the conductivity's principal ones, which are found anew at each doping and temperature.", "While one sign of carrier conducts, the coefficient depends on how the relaxation time changes with energy, and not on its length. The second set of values has scattering in proportion to the density of states, which in doped crystals missed measurements by more, nearly always falling short, and sometimes had the wrong sign. Among undoped semimetals it had the measured sign in CoSi, NbP, NbAs, TaAs and ScAs, but on r²SCAN's bands not in Fe₂VAl.", "Doping only moves the Fermi level in the static crystal's bands, which is crude at 10²¹ per cm³. Phonon drag and polarons are left out, and whether the crystal can be so doped or so heated isn't calculated.", "The remaining notes are on the crystal's structure and ground state.", "A real form can lie above another if it is made at high pressure or temperature. DFT can also misrank two forms, as r²SCAN puts rutile above anatase, and hcp Co above bcc."], "caution": "Some of these results are doubtful; see the notes after them.", "values": {"net_doping_per_cm3": [1e+18, 1e+19, 1e+20, 1e+21], "seebeck_coefficient_microvolt_per_K": {"300 K": [-6, -6, -7, -11], "600 K": [-12, -12, -12, -18], "900 K": [-15, -15, -16, -21]}, "seebeck_coefficient_with_scattering_by_density_of_states_microvolt_per_K": {"300 K": [-6, -6, -6, -6], "600 K": [-7, -7, -7, -9], "900 K": [-6, -6, -7, -10]}, "seebeck_coefficient_by_axis_microvolt_per_K": {"best conducting": {"300 K": [-4, -4, -5, -10], "600 K": [-9, -9, -10, -18], "900 K": [-14, -14, -14, -23]}, "second": {"300 K": [-10, -10, -11, -16], "600 K": [-17, -17, -18, -27], "900 K": [-22, -22, -23, -31]}, "third": {"300 K": [-5, -5, -5, -3], "600 K": [-8, -8, -8, -5], "900 K": [-9, -9, -9, -6]}}, "conductivity_over_relaxation_time_1e18_per_ohm_m_s": {"300 K": [170, 170, 160, 150], "600 K": [160, 160, 160, 150], "900 K": [160, 160, 160, 150]}, "conductivity_over_relaxation_time_by_axis_1e18_per_ohm_m_s": {"best conducting": {"300 K": [230, 230, 230, 210], "600 K": [220, 220, 220, 210], "900 K": [210, 210, 210, 200]}, "second": {"300 K": [160, 160, 160, 150], "600 K": [160, 160, 160, 140], "900 K": [150, 150, 150, 140]}, "third": {"300 K": [100, 100, 100, 99], "600 K": [100, 100, 100, 100], "900 K": [100, 100, 100, 100]}}, "undoped_seebeck_coefficient_microvolt_per_K": {"300 K": -6, "600 K": -12, "900 K": -15}, "undoped_seebeck_coefficient_with_scattering_by_density_of_states_microvolt_per_K": {"300 K": -6, "600 K": -7, "900 K": -6}, "undoped_seebeck_coefficient_by_axis_microvolt_per_K": {"best conducting": {"300 K": -4, "600 K": -9, "900 K": -14}, "second": {"300 K": -10, "600 K": -17, "900 K": -22}, "third": {"300 K": -5, "600 K": -8, "900 K": -9}}, "undoped_conductivity_over_relaxation_time_1e18_per_ohm_m_s": {"300 K": 170, "600 K": 160, "900 K": 160}, "undoped_conductivity_over_relaxation_time_by_axis_1e18_per_ohm_m_s": {"best conducting": {"300 K": 230, "600 K": 220, "900 K": 210}, "second": {"300 K": 160, "600 K": 160, "900 K": 150}, "third": {"300 K": 100, "600 K": 100, "900 K": 100}}, "undoped_carriers_of_each_sign_per_cm3": {"300 K": 1.5e+21, "600 K": 1.6e+21, "900 K": 1.7e+21}, "fermi_level_below_the_valence_band_top_eV": {"300 K": [1.22, 1.22, 1.23, 1.28], "600 K": [1.22, 1.22, 1.23, 1.29], "900 K": [1.22, 1.22, 1.23, 1.29]}, "conductivity_mass_in_electron_masses": {"300 K": [0.53, 0.53, 0.54, 0.62], "600 K": [0.56, 0.56, 0.57, 0.66], "900 K": [0.61, 0.61, 0.62, 0.71]}, "seebeck_mass_in_electron_masses": {"300 K": [0.66, 0.66, 0.65, 0.51], "600 K": [0.6, 0.6, 0.6, 0.5], "900 K": [0.55, 0.55, 0.55, 0.49]}, "overlap_of_these_bands_eV": 1.63}, "structure": {"cell": {"a": 11.916, "b": 8.387, "c": 8.335, "beta": 134.25}, "sites": [["Pd", "4e", 0.25, 0.25, 0], ["Pd", "4g", 0, 0.2227, 0], ["Pd", "4i", 0.4728, 0, 0.6948], ["Bi", "4i", 0.2474, 0, 0.2366], ["Bi", "4i", 0.2802, 0, 0.783], ["S", "8j", 0.0225, 0.2206, 0.3032]], "relaxed_in": "r²SCAN", "starting_structure": "a calculated one from the Materials Project"}, "ground_state": {"method": "r²SCAN", "program": "dft", "energy_above_hull_meV_per_atom": 11, "magnetic_order": "none"}, "notes_on_the_results": {"notes": ["The undoped crystal's own electrons and holes change the coefficient by 10 μV/K or more up to 10²¹ per cm³ at 300 K, up to 10²¹ at 600 K and up to 10²¹ at 900 K, and the second set's often at heavier doping and lower temperature too. Those values, of which some even have their sign reversed, hang on the overlap, and on giving electrons and holes the same relaxation time. r²SCAN can close a real gap. HSE06 gives these bands no gap.", "The bands have an overlap of 1.63 eV, against an overlap of 1.31 eV without spin–orbit coupling. A narrow gap or an overlap can change much with the method, and these results with it.", "Within 0.3 eV of their top, the valence bands have maxima at Γ (one valley).", "BoltzTraP2 interpolated the bands from 819 k-points that symmetry leaves distinct, and misses further points in and around the overlap by about 7 meV.", "If the real crystal has a gap, even HSE06 may leave it too narrow or closed, since the structure was relaxed without one, which can move the bonds that set it.", "The undoped values hang on the overlap, and the coefficient above all on the assumption that electrons and holes have the same relaxation time.", "No doping that was calculated gives the coefficient the carriers' own sign, so they have no power factor.", "The remaining notes are on the crystal's structure and ground state.", "The crystal lies 11 meV per atom above another structure of this formula, one from the Materials Project in space group I2_13."]}, "run_times": {"this_property": ["r²SCAN+SOC single point with band energies, 7 runs (14 atoms, 192 k-points): from 90 s (bands at 136 k-points) to 2.8 min (bands at 137 k-points) on 16 vCPUs (Intel Xeon), summing to 15 min.", "BoltzTraP2, band interpolation and Boltzmann transport (14 atoms, 16 bands, 819 irreducible k-points): 25 s on 4 vCPUs (AMD EPYC).", "BoltzTraP2, band interpolation and search for valleys (14 atoms, 16 bands, 819 irreducible k-points): 17 s on 4 vCPUs (AMD EPYC).", "Together these used 4.1 vCPU-hours."]}}